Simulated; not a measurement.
{"formula": "Sc3O3(AsO4)", "space_group": "R3m", "property": "spin–orbit splittings at the band edges", "method": {"name": "r²SCAN with spin–orbit coupling", "program": "dft", "known_error": "In our tests on 11 semiconductors with no atom heavier than tellurium, r²SCAN's split-off energies were typically 5% under the measured ones (in Carrier and Wei, arXiv:cond-mat/0403409), while its gaps are usually too narrow, and its spin splittings have had only one test against measurement (Sakano et al., arXiv:1205.3005)."}, "notes": ["The bands, and so the gap, were made self-consistent with spin–orbit coupling, with no atom moved.", "Coordinates of k are in the reciprocal axes of the conventional cell.", "The remaining notes are on the crystal's structure and ground state.", "The gap in r²SCAN is typically 20 to 30% too narrow, by our tests."], "values": {"r²SCAN_gap_without_the_coupling_eV": 5.02, "r²SCAN_gap_with_the_coupling_eV": 5.02, "valence_top_at": "near k = (0.25, 0, 0.62)", "conduction_bottom_at": "zone-boundary point k = (0.5, 0.5, 0)", "valence_spin_splitting_meV": 4, "conduction_spin_splitting_meV": 0, "conduction_spin_splitting_coefficient_α_eV_Å": "under 0.05"}, "structure": {"cell": {"a": 8.367, "c": 7.399}, "sites": [["Sc", "9b", 0.1306, 0.8694, 0], ["As", "3a", 0, 0, 0.6023], ["O", "3a", 0, 0, 0.8345], ["O", "9b", 0.2071, 0.7929, 0.7722], ["O", "9b", 0.223, 0.777, 0.2047]], "relaxed_in": "r²SCAN", "starting_structure": "a calculated one, made by putting other elements into a structure from the Materials Project or the Crystallography Open Database and relaxing it with the learned potential PET-OMat"}, "ground_state": {"method": "r²SCAN", "program": "dft", "energy_above_hull_meV_per_atom": 61, "magnetic_order": "none"}, "notes_on_the_results": {"notes": ["Without the coupling, neither edge is a threefold level that lies clear of the other bands, so no split-off energy is given.", "Spins at the valence edge: the band's two branches lie 4.2 meV apart. The edge is a valley away from the k-points at which time reversal makes them meet, so it has no linear coefficient.", "Spins at the conduction edge: the band's two branches lie within 1 meV of each other. Near the zone-boundary point k = (0.5, 0.5, 0) they have no splitting that is linear in k, or one with a coefficient under 0.05 eV Å. The fit gives about 0.017, which is too small to be resolved here.", "The remaining notes are on the crystal's structure and ground state.", "Another structure of this formula, one from Alexandria in space group C222_1, lies 43 meV per atom below the crystal."]}, "run_times": {"this_property": ["r²SCAN+SOC single point with band energies (11 atoms, 80 k-points, with a search for the band edges over many further k-points): 24 s on 16 vCPUs (AMD EPYC)."]}}